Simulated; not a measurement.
{"formula": "TlCrCl3", "space_group": "Pnma", "property": "magnetic ground state among collinear orders", "method": {"name": "r²SCAN+U+rVV10 (U = 1 eV on Cr)", "program": "dft", "known_error": "On oxides and halides with a U in our tests, it told rightly whether a magnet has a net moment or is an antiferromagnet in 158 of 184, missed measured ordered moments by 0.3 μB on average, and gave an order to 10 of 11 that really have none. Its competing phases and elements may have used any of our builds. Put on one zero, their energies agreed within 0.13 meV per atom in nine of ten, but about one magnetic run in fifty ended in another state."}, "notes": ["The moments are spins alone, and a site's is that within a sphere whose radius is about 0.4 of its atom's shortest bond.", "The values with spin–orbit coupling rest on a further run, with no atom moved and the spins started along c. All the others leave it out.", "In our tests on five chlorides and bromides, the gap in r²SCAN with a U was up to 1.5 eV too narrow."], "caution": "Some of these results are doubtful; see the notes after them.", "structure": {"cell": {"a": 8.75, "b": 3.901, "c": 14.256}, "sites": [["Tl", "4c", 0.0604, 0.25, 0.1708], ["Cr", "4c", 0.3413, 0.25, 0.9494], ["Cl", "4c", 0.2282, 0.25, 0.7994], ["Cl", "4c", 0.3247, 0.25, 0.5035], ["Cl", "4c", 0.468, 0.25, 0.0991]], "relaxed_in": "r²SCAN+U+rVV10 (U = 1 eV on Cr)", "starting_structure": "a guess, made by putting other elements into another crystal's structure, and relaxing or resizing it with learned potentials"}, "values": {"magnetic_order": "antiferromagnetic", "kind_of_order_is_decided_in_this_method": true, "net_moment_μB_per_formula_unit": 0.0, "site_moments_μB": {"Cr": [3.42, -3.42]}, "with_spin_orbit": {"sizes_of_spin_moments_μB": {"Cr": 3.42}}, "without_it_on_the_same_k_points": {"sizes_of_spin_moments_μB": {"Cr": 3.42}}, "list_of_orders": [{"order": "spins opposed in all of the Cr–Cr pairs at 3.71 Å, none at 6.43 Å and half at 7.17 Å", "energy_meV_per_magnetic_atom": -5.2}, {"order": "the ground state's order (spins opposed in all of the Cr–Cr pairs at 3.71 Å, all at 6.43 Å and none at 7.17 Å)", "energy_meV_per_magnetic_atom": -5.0}, {"order": "spins opposed in all of the Cr–Cr pairs at 3.71 Å, all at 6.43 Å and all at 7.17 Å", "energy_meV_per_magnetic_atom": -4.6}, {"order": "spins opposed in half of the Cr–Cr pairs at 3.71 Å, half at 6.43 Å and half at 7.17 Å", "energy_meV_per_magnetic_atom": -2.2}, {"order": "parallel spins", "energy_meV_per_magnetic_atom": 0}]}, "ground_state": {"method": "r²SCAN+U+rVV10", "program": "dft", "energy_above_hull_meV_per_atom": 12}, "notes_on_the_results": {"notes": ["By their coarse meshes of k-points, the list's energies can be several meV off.", "The crystal lies 12 meV per atom above another structure of this formula, one from our own calculations in space group P2_1/c.", "Spins are opposed in all of the Cr–Cr pairs at 3.69 Å and in none at 3.90 Å. The spins form alternating (100) layers, 1.6 to 2.8 Å apart.", "This is the lowest state found from ten collinear starts. The list's distances and energies, per Cr, are from rougher runs with fewer k-points, on the structure relaxed from parallel spins. With the two compared states relaxed and with the full k-points, this state lies 5.4 meV per Cr below parallel spins. The order that is lowest in the list has no final run to set against this one, so the pattern of the opposed spins is in doubt. The list leaves out further states, from +0.8 up.", "The electrons with a U may settle in several states, and this is the lowest that a search found in this cell."]}}